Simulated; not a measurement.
{"formula": "CuF2", "space_group": "P2_1/c", "property": "relaxed structure and ground state", "method": {"name": "rev-vdW-DF2", "program": "VASP 6.6.1", "in_general": "The crystal is relaxed with density functional theory in VASP, a plane-wave PAW code, using rev-vdW-DF2, a nonlocal van der Waals functional, with spin. DFT starts from a learned potential's guess (PET-MAD or PET-OMat) where that lies near the starting structure, and from the starting structure too where the guess goes far. A few collinear magnetic orders are tried wherever a moment survives, and the relaxation keeps the starting symmetry unless such an order lowers it. All this is at 0 K, for perfectly ordered crystals, without zero-point energy, spin–orbit coupling or a Hubbard U. VASP gives the energies, forces and stresses, and our own optimiser moves the atoms and the cell, with the stress corrected for the finite cutoff."}, "structure": {"cell": {"a": 3.364, "b": 4.579, "c": 5.342, "beta": 120.26}, "sites": [["Cu", "2a", 0, 0, 0], ["F", "4e", 0.246, 0.2007, 0.7903]], "relaxed_in": "rev-vdW-DF2", "starting_structure": "a measured one from the Crystallography Open Database", "before_relaxation": {"space_group": "P2_1/c", "cell": {"a": 3.309, "b": 4.569, "c": 5.362, "beta": 121.11}, "sites": [["Cu", "2a", 0, 0, 0], ["F", "4e", 0.2558, 0.2032, 0.7951]]}}, "values": {"volume_Å3_per_atom": 11.85, "density_g_per_cm3": 4.74, "formation_energy_eV_per_atom": -1.59, "band_gap_eV": 0.54, "least_direct_gap_eV": 0.76, "magnetic_order": "antiferromagnetic", "net_spin_moment_μB_per_formula_unit": 0.0, "largest_atomic_spin_moment_μB": 0.61}, "measured": ["Measured at an unlisted temperature: a = 3.309 Å, b = 4.569 Å, c = 5.362 Å and β = 121.11° (Fischer et al., Journal of Physics and Chemistry of Solids 35, 1683, 1974; COD 1533167). The relaxed volume is 2.4% larger. In the measured cell, the relaxed fractional coordinates put every atom within 0.04 Å of its measured place."], "notes_on_the_results": {"notes": ["Relaxed CuF₂: space group P2_1/c, 6 atoms in the primitive cell, 11.85 Å³ per atom, 4.74 g/cm³", "Neighbours: Cu has 6 F (2 at 1.92, 2 at 1.93 and 2 at 2.38 Å) [CuF₆ octahedron, uneven bonds, angles 78 to 102°]. F has 3 Cu (1 at 1.92, 1 at 1.93 and 1 at 2.38 Å, the nearest two 132° apart). The shortest Cu–Cu distance is 3.36 Å.", "The strongest bonds, judged by their lengths, form a three-dimensional network, which would be layers without the Cu–F bonds of 2.38 Å or more.", "Formation energy: −1.590 eV per atom, from fcc Cu (space group Fm-3m) and F₂ molecules.", "Magnetism: antiferromagnetic, with no net moment. Spins are opposed in all of the Cu–Cu pairs at 3.36 Å and in all at 3.52 Å. The spins form alternating (1 0 −2) layers, 2.5 Å apart. The moments within atomic spheres, whose radii are about 0.4 of each atom's shortest bond and so grow with it, are Cu ±0.61 μB.", "This is the lowest state found from 13 collinear starts. On the structure relaxed from parallel spins, rougher runs with fewer k-points give the states these energies in meV per Cu, by the share of Cu–Cu pairs that are opposed: this order (all at 3.31 Å, all at 3.53 Å and none at 4.57 Å), −22; half at 3.31 Å, all at 3.53 Å and none at 4.57 Å, −16.8; none at 3.31 Å, half at 3.53 Å and all at 4.57 Å, −15.3; none at 3.31 Å, half at 3.53 Å and none at 4.57 Å, −13.7; parallel, 0. With each relaxed and with the full k-points, this state lies 38 meV per Cu below parallel spins. The list leaves out further states, from −12.2 up. In the list, the state at 0 is a metal.", "Band gap (rev-vdW-DF2): 0.54 eV, indirect. The least direct gap is 0.76 eV. That is in the zone of the magnetic cell, which is twice as large as the crystal's primitive cell and folds its bands."]}, "run_times": {"this_calculation": ["VASP, rev-vdW-DF2 single point, 17 runs: from 22 s (6 atoms, 200 k-points, light settings) to 2.2 min (12 atoms, 96 k-points, spin-polarised, light settings) on 16 vCPUs (AMD EPYC), summing to 21 min.", "VASP, rev-vdW-DF2 single point, 2 runs (24 atoms, spin-polarised, light settings): 1.8 min (50 k-points) and 2.6 min (48 k-points) on 32 vCPUs (AMD EPYC).", "The learned potential PET-OMat, finite-difference Hessian to precondition DFT's relaxation, 4 runs: from 9 s (6 atoms) to 10 s (12 atoms) on 4 vCPUs (AMD EPYC), summing to 37 s.", "VASP, rev-vdW-DF2 relaxation, 4 runs (spin-polarised): from 5.2 min (12 atoms, 72 k-points, 5 steps) to 9.4 min (12 atoms, 150 k-points, 3 steps) on 16 vCPUs (AMD EPYC), summing to 30 min.", "VASP, rev-vdW-DF2 single point with band energies (12 atoms, 150 k-points, bands at 362 k-points, spin-polarised): 5.8 min on 16 vCPUs (AMD EPYC).", "Together these used 17 vCPU-hours."]}}